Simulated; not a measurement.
{"formula": "Ba2OSe", "space_group": "I-42d", "property": "refractive index and optical absorption", "method": {"name": "r²SCAN+rVV10 by independent particles, moved to HSE06's gap, without excitons, local fields, phonons or spin–orbit coupling", "program": "dft", "known_error": "In our tests on 54 crystals with direct gaps over 1.2 eV, it missed the refractive index measured below the gap by 3% on average, while Abbe numbers were about a quarter too high, and absorption near the edge was often only half the measured."}, "notes": ["The onsets share the error of HSE06's gap. In our tests on 150 semiconductors to which it gave 1 to 4 eV, HSE06 missed the measured gap by 0.3 eV on average, and was up to about 1 eV too narrow in ionic ones.", "The remaining notes are on the crystal's structure and ground state.", "The gap in r²SCAN+rVV10 is typically 20 to 30% too narrow, by our tests."], "caution": "Some of these results are doubtful; see the notes after them.", "values": {"refractive_index_at_long_wavelengths": 2.13, "electronic_permittivity": 4.53, "refractive_index_at_589_nm": 2.23, "refractive_index_at_589_nm_by_polarisation": {"across c": 2.27, "along c": 2.16}, "birefringence_at_long_wavelengths": 0.094, "birefringence_at_589_nm": 0.108, "abbe_number": 15, "onset_of_direct_absorption_at_1_per_μm_eV": 3.53, "onset_above_band_gap_eV": 0.14, "onset_of_direct_absorption_at_10_per_μm_eV": 3.94, "direct_absorption_at_589_nm_per_μm": 0, "efficiency_of_an_ideal_solar_cell_0.5_μm_thick_by_direct_absorption_percent": 1.1}, "structure": {"cell": {"a": 7.501, "c": 8.413}, "sites": [["Ba", "8d", 0.1775, 0.25, 0.125], ["O", "4a", 0, 0, 0], ["Se", "4b", 0, 0, 0.5]], "relaxed_in": "r²SCAN+rVV10", "starting_structure": "a calculated one from the Alexandria database"}, "ground_state": {"method": "r²SCAN+rVV10", "program": "dft", "energy_above_hull_meV_per_atom": 123, "magnetic_order": "none"}, "notes_on_the_results": {"notes": ["Every transition is moved up by 0.50 eV, which makes the least direct gap 3.49 eV, as in HSE06. The band gap in HSE06 is 3.39 eV, and without phonons nothing is absorbed between the two.", "The transition across r²SCAN+rVV10's least direct gap, at Γ, is allowed: its Kane energy 2|p|²/m is 3.07 eV, as a mean over polarisations (4.6 across c and 0.00 along c). That is summed over the 2 transitions within about 0.03 eV of the lowest.", "Some polarisation reaches 1 per μm at 3.51 eV, and at 3.73 eV all of them do, a spread of 0.22 eV. By axis, it is first reached at 3.51 eV across c and 3.73 eV along c.", "Up to 10 eV, the mean ε₂, smoothed by 0.1 eV, has a peak of 8.3 at 5.7 eV.", "Spin–orbit coupling, which is left out, narrows the band gap by 0.09 eV, and may move the onsets by as much.", "The remaining notes are on the crystal's structure and ground state.", "Another structure of this formula, one built by analogy with a form of Ba₂OTe, in space group P4/nmm, lies 95 meV per atom below the crystal."]}, "run_times": {"this_property": ["HSE06 single point with band energies (8 atoms, 45 k-points, bands at 5 k-points): 33 s on 16 vCPUs (Intel Xeon).", "r²SCAN+rVV10 single point with independent-particle optics (8 atoms, 4×4×4 k-mesh, 105 bands, k·p interpolation between the k-points): 53 s on 4 vCPUs (Intel Xeon).", "r²SCAN+rVV10 single point with independent-particle optics (8 atoms, 4×4×4 k-mesh, 1 k-point for the optics, 39 empty bands): 34 s on 4 vCPUs (Intel Xeon).", "Together these used 15 vCPU-minutes."]}}